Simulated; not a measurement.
{"material": "amorphous Hf₀.₉Er₀.₁O₁.₉₅ on 4H-SiC", "family": "amorphous insulators on GaN and silicon carbide", "design": {"channel": "4H-SiC", "host": "Hf", "guest": "Er", "share": 0.1, "nitrogen": 0}, "what": "one cell of amorphous Hf₀.₉Er₀.₁O₁.₉₅", "formula": "Er4Hf31O68", "method": "Quenched from the melt with the learned potential PET-MAD, which also gave the vibrations, and relaxed with its cell in r²SCAN (our DFT code). The gap with vibrations is from one snapshot, so its difference from the gap at rest is noisy. A gap is at Γ. It passes over one filled level for every 20 anions, and up to as many empty ones that are spread over fewer than ten atoms. The optical permittivity is from r²SCAN in VASP.", "check_against_measurements": {"summary": "Barriers for holes were compared with 18 photoemission values from three groups, mostly of simple oxides on GaN. A change of insulator within one group's values was 0.63 eV off, against 1.03 eV for predicting no change, but among the metal oxides alone it was hardly better than predicting no change. Barriers for electrons failed the same check (1.6 eV off, no better than no change), and oxynitrides, the interface's own dipole and the other properties are unchecked.", "properties": {"barrier for holes": {"bar": "missed, with an error in a change of 0.63 eV, where 0.5 was allowed and predicting no change gives 1.03", "least_change_taken_as_resolved": "0.65 eV"}}, "failed": {"barrier for electrons": "an error in a change of 1.63 eV, against a bar of 0.50 and 1.60 for predicting no change"}}, "known_limit": "Against 12 measured cases on GaN and SiC, ten of this method's conduction edges were within about 0.8 eV, as often high as low. MgO's was about 3 eV too low, and that of an oxide of Al and Ti 1.5 eV too high. So a change in the barrier for electrons between insulators was no better than predicting none. Where our DFT code holds a lanthanide's 4f shell in the core, it uses pslibrary's PAW files with an added f projector. That projector was set by agreement with VASP, so a repeat in VASP isn't wholly independent.", "caveats": ["The learned potential treated Er as Y. DFT has Er with its 4f shell in the core, so the edges leave out any 4f levels.", "By our own rule, a cell is partly crystallised if its cations' strongest Bragg peak is over half a perfect crystal's. Glassy ones have 0.15 to 0.4 of it, and some lie between.", "The hybrid's gaps of these glasses can miss those of real films by about 2 eV either way. Silica's is 9.9 eV against a measured 8.9 (Afanas'ev and Stesmans, 2000), and MgO's barriers on GaN are 2.3 eV for holes and 0.1 for electrons, against a measured 1.2 and 2.8 (Supardan and colleagues, 2019)."], "quench_ps": 13.8, "partly_crystallised": false, "density_g_cm3": 9.131, "optical_permittivity_zz": 4.093, "gap_ev": {"r2scan": 4.587, "hse06": 5.685, "dielectric_dependent_pbe0": 6.385, "dielectric_dependent_pbe0_with_vibrations": 6.139}, "cations": {"Er": {"anions_around": 8.0, "median_bond_angstrom": 2.342}, "Hf": {"anions_around": 6.387, "median_bond_angstrom": 2.099}}, "largest_force_left_ev_angstrom": 0.035, "structure_from_learned_potential": {"lattice_angstrom": [[11.023, 0.0, 0.0], [0.0, 11.023, 0.0], [0.0, 0.0, 11.023]], "sites_fractional": [["Er", 0.0004, 0.0529, 0.0949], ["O", 0.7149, 0.7826, 0.9092], ["Hf", 0.3548, 0.3339, 0.4748], ["Hf", 0.6085, 0.1137, 0.0659], ["Hf", 0.2525, 0.7261, 0.0457], ["Hf", 0.0909, 0.2747, 0.6157], ["O", 0.8005, 0.6773, 0.5704], ["O", 0.8758, 0.0051, 0.3158], ["O", 0.9765, 0.2076, 0.2309], ["O", 0.1849, 0.0985, 0.0024], ["O", 0.6328, 0.5355, 0.2853], ["O", 0.4747, 0.4099, 0.1387], ["Hf", 0.9891, 0.3826, 0.1632], ["O", 0.6146, 0.5502, 0.0143], ["Hf", 0.8982, 0.7994, 0.9363], ["O", 0.0158, 0.5368, 0.262], ["O", 0.432, 0.7097, 0.954], ["Hf", 0.6756, 0.4131, 0.1575], ["O", 0.2488, 0.8557, 0.9052], ["Hf", 0.2916, 0.4689, 0.7294], ["Er", 0.827, 0.5279, 0.4177], ["Hf", 0.4514, 0.5578, 0.2927], ["O", 0.0669, 0.6834, 0.7351], ["O", 0.073, 0.439, 0.0068], ["O", 0.3034, 0.4321, 0.3177], ["O", 0.1843, 0.7049, 0.2234], ["Hf", 0.81, 0.201, 0.8951], ["O", 0.4627, 0.0548, 0.5578], ["O", 0.3131, 0.3758, 0.9172], ["O", 0.4746, 0.4803, 0.4597], ["O", 0.4136, 0.2117, 0.3436], ["Hf", 0.2685, 0.8592, 0.3063], ["O", 0.9575, 0.971, 0.9053], ["O", 0.6149, 0.7705, 0.1969], ["Hf", 0.0567, 0.5563, 0.8765], ["Hf", 0.7695, 0.2616, 0.5976], ["O", 0.2522, 0.199, 0.5477], ["O", 0.0561, 0.7108, 0.0199], ["O", 0.5203, 0.9504, 0.013], ["Hf", 0.7975, 0.1739, 0.2756], ["Hf", 0.9695, 0.73, 0.5845], ["O", 0.6316, 0.2432, 0.2093], ["Hf", 0.0295, 0.9698, 0.4207], ["O", 0.919, 0.9075, 0.547], ["O", 0.047, 0.0946, 0.5602], ["Hf", 0.2368, 0.7626, 0.7455], ["O", 0.4565, 0.5244, 0.794], ["O", 0.1299, 0.9086, 0.69], ["O", 0.1123, 0.4058, 0.7715], ["O", 0.8753, 0.8259, 0.7455], ["Hf", 0.4331, 0.5161, 0.9759], ["Hf", 0.3355, 0.0046, 0.9768], ["O", 0.3473, 0.8682, 0.6506], ["O", 0.8765, 0.8409, 0.116], ["O", 0.4157, 0.3645, 0.6447], ["O", 0.3594, 0.5984, 0.1281], ["O", 0.8526, 0.7221, 0.3262], ["Hf", 0.3503, 0.285, 0.1831], ["O", 0.7999, 0.1204, 0.081], ["O", 0.4275, 0.9417, 0.34], ["O", 0.3645, 0.7039, 0.3765], ["Hf", 0.0024, 0.7358, 0.2194], ["Hf", 0.5491, 0.0625, 0.7336], ["O", 0.3085, 0.8837, 0.126], ["O", 0.7095, 0.17, 0.4434], ["O", 0.7058, 0.4263, 0.5518], ["O", 0.133, 0.1664, 0.7639], ["O", 0.0002, 0.5685, 0.5091], ["O", 0.0862, 0.9189, 0.2394], ["Hf", 0.7388, 0.8652, 0.2897], ["O", 0.9354, 0.3149, 0.5381], ["Hf", 0.753, 0.4802, 0.9017], ["Er", 0.4819, 0.8282, 0.5164], ["O", 0.8495, 0.132, 0.7222], ["Hf", 0.9667, 0.9942, 0.7125], ["O", 0.0797, 0.7762, 0.4249], ["Hf", 0.5782, 0.7795, 0.0251], ["O", 0.1811, 0.2964, 0.1346], ["O", 0.2014, 0.4163, 0.5458], ["O", 0.3774, 0.0631, 0.8008], ["Hf", 0.542, 0.0728, 0.3878], ["O", 0.6588, 0.0876, 0.8873], ["O", 0.8849, 0.6114, 0.8861], ["Hf", 0.1526, 0.2715, 0.9323], ["O", 0.4223, 0.1543, 0.0755], ["O", 0.8203, 0.3537, 0.7908], ["O", 0.6082, 0.8963, 0.6916], ["O", 0.648, 0.026, 0.2303], ["O", 0.8191, 0.3669, 0.2814], ["O", 0.2831, 0.6222, 0.6337], ["O", 0.6781, 0.5678, 0.764], ["Er", 0.1704, 0.5771, 0.4151], ["O", 0.2377, 0.6085, 0.882], ["O", 0.6455, 0.9106, 0.4342], ["Hf", 0.5573, 0.4979, 0.6316], ["O", 0.5645, 0.6733, 0.5957], ["O", 0.2174, 0.9704, 0.4489], ["O", 0.9762, 0.2281, 0.9726], ["Hf", 0.2594, 0.0338, 0.6261], ["O", 0.6156, 0.2177, 0.6819], ["O", 0.6747, 0.3107, 0.9791], ["Hf", 0.7035, 0.7431, 0.7105], ["O", 0.8399, 0.453, 0.0713]]}, "structure_after_r2scan": {"lattice_angstrom": [[11.202, 0.062, -0.237], [0.062, 10.98, -0.17], [-0.237, -0.17, 10.786]], "sites_fractional": [["Er", 0.01, 0.0607, 0.0991], ["O", 0.7168, 0.782, 0.9077], ["Hf", 0.3461, 0.3266, 0.4615], ["Hf", 0.6077, 0.1047, 0.0708], ["Hf", 0.2552, 0.7263, 0.042], ["Hf", 0.0857, 0.2773, 0.606], ["O", 0.7966, 0.662, 0.5732], ["O", 0.8755, 0.0031, 0.3148], ["O", 0.979, 0.2053, 0.2414], ["O", 0.1884, 0.1025, 0.0034], ["O", 0.6403, 0.5366, 0.3022], ["O", 0.4855, 0.4156, 0.1493], ["Hf", 0.9902, 0.3806, 0.161], ["O", 0.6165, 0.5568, 0.0196], ["Hf", 0.8998, 0.8, 0.9351], ["O", 0.0288, 0.5392, 0.2528], ["O", 0.4322, 0.7051, 0.9573], ["Hf", 0.6805, 0.4186, 0.1628], ["O", 0.2566, 0.8538, 0.8991], ["Hf", 0.2835, 0.4784, 0.7108], ["Er", 0.8245, 0.5041, 0.4385], ["Hf", 0.4573, 0.5568, 0.2986], ["O", 0.0656, 0.6901, 0.7234], ["O", 0.0645, 0.4413, 0.9972], ["O", 0.3025, 0.4353, 0.3076], ["O", 0.1866, 0.7076, 0.2185], ["Hf", 0.8044, 0.2012, 0.903], ["O", 0.4634, 0.0618, 0.5584], ["O", 0.3146, 0.3615, 0.9712], ["O", 0.472, 0.4675, 0.4576], ["O", 0.4157, 0.2108, 0.3301], ["Hf", 0.2685, 0.8601, 0.3082], ["O", 0.9639, 0.9696, 0.9105], ["O", 0.6229, 0.7689, 0.1994], ["Hf", 0.0572, 0.5618, 0.8685], ["Hf", 0.7669, 0.2579, 0.6068], ["O", 0.243, 0.1981, 0.5398], ["O", 0.0623, 0.7122, 0.0055], ["O", 0.5189, 0.9422, 0.0121], ["Hf", 0.8017, 0.1736, 0.2788], ["Hf", 0.9592, 0.7259, 0.5681], ["O", 0.6414, 0.2452, 0.2052], ["Hf", 0.0313, 0.9701, 0.419], ["O", 0.9219, 0.9066, 0.5421], ["O", 0.0317, 0.1025, 0.5545], ["Hf", 0.233, 0.7697, 0.7338], ["O", 0.447, 0.51, 0.797], ["O", 0.1335, 0.9224, 0.6891], ["O", 0.1223, 0.406, 0.7656], ["O", 0.8695, 0.8303, 0.7407], ["Hf", 0.4383, 0.5141, 0.9825], ["Hf", 0.338, 0.0052, 0.9808], ["O", 0.3446, 0.8688, 0.6418], ["O", 0.8746, 0.8238, 0.1178], ["O", 0.4058, 0.3611, 0.6374], ["O", 0.3609, 0.5998, 0.1304], ["O", 0.8669, 0.7291, 0.3445], ["Hf", 0.3424, 0.2988, 0.1595], ["O", 0.8027, 0.1184, 0.0843], ["O", 0.4279, 0.9394, 0.3429], ["O", 0.3693, 0.7057, 0.3792], ["Hf", 0.004, 0.7302, 0.2228], ["Hf", 0.5466, 0.0641, 0.7358], ["O", 0.3044, 0.8883, 0.1266], ["O", 0.709, 0.1681, 0.446], ["O", 0.6981, 0.4205, 0.5609], ["O", 0.1318, 0.1722, 0.7604], ["O", 0.0024, 0.564, 0.4985], ["O", 0.0853, 0.921, 0.2366], ["Hf", 0.7443, 0.8628, 0.3019], ["O", 0.9228, 0.3268, 0.5406], ["Hf", 0.7579, 0.4844, 0.9039], ["Er", 0.4848, 0.8313, 0.5173], ["O", 0.8475, 0.1277, 0.7286], ["Hf", 0.9656, 0.9926, 0.714], ["O", 0.0864, 0.7735, 0.4214], ["Hf", 0.5843, 0.7699, 0.0238], ["O", 0.1656, 0.2964, 0.1426], ["O", 0.194, 0.4151, 0.5315], ["O", 0.3782, 0.066, 0.8012], ["Hf", 0.5405, 0.0736, 0.3864], ["O", 0.6581, 0.0847, 0.8926], ["O", 0.886, 0.6131, 0.8723], ["Hf", 0.1453, 0.274, 0.9324], ["O", 0.4287, 0.1526, 0.0754], ["O", 0.8256, 0.3537, 0.7957], ["O", 0.6021, 0.8942, 0.6936], ["O", 0.6499, 0.023, 0.2343], ["O", 0.8266, 0.3672, 0.2814], ["O", 0.277, 0.6251, 0.6144], ["O", 0.6666, 0.57, 0.7706], ["Er", 0.1732, 0.579, 0.4102], ["O", 0.2389, 0.6048, 0.8705], ["O", 0.6461, 0.9094, 0.4415], ["Hf", 0.5502, 0.4924, 0.6339], ["O", 0.5584, 0.6686, 0.593], ["O", 0.2155, 0.9754, 0.4486], ["O", 0.9744, 0.2304, 0.9821], ["Hf", 0.2625, 0.0407, 0.6306], ["O", 0.6197, 0.2197, 0.6944], ["O", 0.6807, 0.3219, 0.9762], ["Hf", 0.7008, 0.7401, 0.7102], ["O", 0.8404, 0.4685, 0.0781]]}, "run_times": ["r²SCAN and HSE06 on the channel's crystal in our DFT code (8 atoms): 8 s on 16 vCPUs (Intel Xeon).", "melt, quench and vibrations of the glass with PET-MAD, 6 runs (103 atoms): 1,896 to 2,025 s each on 4 vCPUs (AMD EPYC).", "r²SCAN relaxation of the glass in our DFT code, 6 runs (103 atoms): 362 to 1,810 s each on 16 vCPUs (Intel Xeon).", "levels of the glass in our DFT code, once with HSE06 and twice with dielectric-dependent PBE0, 6 runs (103 atoms): 726 to 2,652 s each on 16 vCPUs (Intel Xeon).", "melt and quench of the insulator on the channel with PET-MAD, 10 runs (283 atoms): 1,172 to 6,024 s each on 16 vCPUs (AMD EPYC).", "r²SCAN relaxation of the stack in our DFT code, 10 runs (379 atoms): 247 to 1,017 s each on 16 vCPUs (Intel Xeon)."]}